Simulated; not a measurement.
{"material": "amorphous Hf₅₂Si₂₈La₁₄Ti₆ oxide", "nominal_atomic_percent": {"Hf": 17.75, "La": 4.78, "O": 65.87, "Si": 9.56, "Ti": 2.05}, "how_its_cells_were_made": "The learned potential PET-MAD-S 1.6 cooled 6 melts of about 100 atoms (starting temperature 4300 to 4500 K) at 94 to 98 K/ps, with its pressure corrected to DFT's, to 45% of their starting temperature, and then to 300 K in a few ps. VASP, in r²SCAN+rVV10 without spin, then relaxed each glass's atoms and volume at 0 K. Springs kept the hot anions from pairing. So fast a quench leaves more disorder than a real glass has, and the composition may really crystallise or unmix.", "cell": "Number 6 of 6. One cell's values scatter about the glass's.", "atoms_in_the_cell": {"Hf": 18, "La": 4, "O": 66, "Si": 10, "Ti": 2}, "structure": {"method": "A learned potential's quench, last relaxed in r²SCAN+rVV10 by our DFT code.", "cubic_cell_side_angstrom": 10.801, "positions_angstrom": {"Hf": [[6.91, 5.73, 9.98], [2.13, 2.66, 0.17], [8.8, 7.4, 1.57], [3.14, 0.08, 2.08], [3.12, 0.25, 8.97], [0.59, 9.23, 7.42], [0.31, 2.34, 3.08], [10.31, 5.39, 8.03], [7.86, 4.17, 2.4], [4.75, 4.35, 1.74], [3.4, 7.37, 2.57], [2.79, 6.45, 6.73], [5.39, 5.02, 5.01], [6.04, 9.2, 0.49], [3.47, 9.59, 5.55], [10.61, 1.99, 8.69], [0.45, 9.5, 3.31], [6.4, 7.8, 3.78]], "La": [[6.61, 2.02, 10.53], [7.88, 7.47, 7.02], [8.48, 3.3, 5.77], [10.58, 6.08, 4.17]], "O": [[3.19, 5.86, 4.78], [4.09, 2.98, 0.56], [5.07, 0.82, 8.65], [8.66, 2.86, 0.86], [8.04, 6.19, 2.98], [5.22, 6.19, 3.02], [1.66, 7.69, 3.38], [6.99, 0.72, 3.93], [7.18, 8.71, 2.16], [8.35, 5.7, 8.67], [2.18, 7.1, 0.49], [2.37, 4.57, 10.18], [1.97, 1.95, 8.98], [2.88, 5.29, 2.26], [9.3, 5.61, 6.08], [9.5, 3.66, 3.47], [4.46, 0.92, 3.32], [2.06, 1.85, 2.13], [2.39, 10.2, 3.93], [0.1, 9.85, 5.38], [7.29, 10.31, 10.09], [8.85, 5.29, 0.58], [0.26, 1.06, 10.6], [7.26, 7.5, 0.07], [1.93, 8.21, 6.23], [6.26, 2.62, 2.17], [0.03, 0.52, 7.3], [10.29, 3.8, 9.66], [6.9, 1.55, 6.75], [0.58, 1.82, 5.03], [7.35, 9.03, 5.1], [10.39, 8.32, 0.43], [10.42, 0.49, 2.94], [4.31, 5.1, 6.98], [4.54, 2.61, 7.01], [4.22, 8.97, 1.57], [9.83, 9.86, 9.23], [6.52, 4.58, 0.83], [6.53, 4.26, 6.61], [2.6, 10.55, 7.09], [1.29, 4.11, 4.01], [5.14, 10.78, 6.05], [3.29, 6.81, 8.89], [10.24, 7.67, 7.47], [4.33, 8.16, 7.02], [9.73, 8.22, 3.23], [0.37, 3.52, 1.21], [1.37, 9.85, 1.47], [4.49, 8.4, 4.15], [4.49, 5.99, 0.29], [4.65, 9.07, 9.61], [5.98, 0.28, 1.35], [7.88, 9.94, 7.48], [0.3, 6.31, 9.71], [8.63, 1.37, 8.97], [4.12, 3.74, 3.76], [6.84, 4.07, 4.1], [1.59, 9.6, 9.29], [5.96, 6.95, 8.63], [1.2, 5.49, 6.94], [5.82, 3.99, 9.11], [10.21, 3.37, 7.32], [10.74, 6.26, 1.71], [6.42, 6.62, 5.39], [8.99, 0.86, 5.5], [3.15, 0.63, 0.12]], "Si": [[8.39, 10.54, 8.9], [9.82, 3.93, 0.39], [5.94, 1.13, 2.79], [5.28, 3.96, 7.6], [10.58, 0.62, 5.68], [0.52, 6.93, 0.36], [2.75, 4.62, 3.76], [4.62, 7.84, 8.57], [5.37, 1.21, 7.09], [3.04, 6.0, 10.35]], "Ti": [[7.35, 10.78, 5.6], [0.42, 10.06, 10.65]]}}, "density": {"method": "The volume that VASP's r²SCAN+rVV10 gave after the learned potential's quench.", "known_error": "It was 4% from the measured density (root mean square) in 45 oxide glasses and dense films.", "g_per_cm3": 6.85}, "thermal_conductivity": {"method": "Calculated by the harmonic theory of Allen and Feldman, in r²SCAN+rVV10 without spin, by our plane-wave PAW DFT code. That relaxed the cell's atoms again at its volume, to 0.003 eV/Å, and found its force constants by perturbation theory, at 500 eV and Γ. They were interpolated to 4×4×4 wavevectors, with the long-ranged forces of the Born charges. A mode's diffusivity sums its couplings to the others by the heat flux, and we gave that sum's delta function a Gaussian's standard deviation of 1.2 meV, which is four spacings of the lower half of the modes. The modes have Bose–Einstein statistics, and the structure is frozen at every temperature. Anharmonicity, the long free paths of sound waves, any electrons' heat and a film's interfaces are left out.", "known_error": "It usually reads low, and it failed its check on films. For about 55 bulk oxide glasses at room temperature, it gave a median 0.8 of the measured value, and 0.65 to 1.1 for eight in ten. About a quarter of those were measured as diffusivities, which we multiplied by our own heat capacities. For 19 oxide and nitride films the median was 0.8 too, but that range was 0.5 to 1.6, and it predicted the changes between one laboratory's films no better than assuming none. In–Zn and In–Ga–Zn oxides read 0.45 to 0.75, and no oxide of Hf or Zr could be checked. Other temperatures are nearly unchecked, and the cold values can be much lower still, as Si₃N₄'s was at 100 K.", "at_300_k_w_per_m_k": 0.711, "along_x_y_and_z_at_300_k_w_per_m_k": [0.703, 0.695, 0.734], "by_temperature_w_per_m_k": {"100 K": 0.351, "150 K": 0.487, "200 K": 0.586, "250 K": 0.658, "300 K": 0.711, "400 K": 0.778, "500 K": 0.818, "600 K": 0.842}}, "dielectric_response": {"method": "Perturbation theory in r²SCAN+rVV10 by our DFT code, on a shifted 2×2×2 mesh, with the ions' part from the harmonic modes at Γ. One soft mode can dominate that part in a cell.", "known_error": "These weren't themselves checked against measurements. In 356 oxide cells both constants were a median 2% above those of a method in VASP, whose static constant erred by about 25% against measured oxides. That one was 1.6 to 1.8 times too high for five of nine films with much La or Zr, and only 0.4 to 0.6 of the four highest measured constants, those of Nb₂O₅, SrTa₂O₆, LaLuO₃ and a bismuth borate.", "electronic_dielectric_constant": 3.84, "static_dielectric_constant": 16.6, "mean_born_charges_e": {"Hf": 4.97, "La": 4.24, "O": -2.28, "Si": 3.44, "Ti": 4.79}}, "run_times": ["r²SCAN+rVV10 relaxation, perturbation theory with a field and Allen–Feldman sums in our DFT code (100 atoms): 648 s on 16 vCPUs (AMD EPYC)."]}